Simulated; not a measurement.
{"formula": "Ni2FeGa", "space_group": "I4/mmm", "property": "optical response and colour of a metal", "method": {"name": "r²SCAN", "program": "dft", "known_error": "In our tests on 21 metals, its reflectance near 633 nm missed the measured one by 4 percentage points in the median, but by 19 to 28 in copper, TiN and AuAl₂, and in an earlier test by 38 in VN."}, "notes": ["The spectrum is that of independent particles, without local fields or spin–orbit coupling. The free electrons' damping isn't calculated, but taken as 0.1 eV. The transitions between bands are smeared by 0.1 eV, and their lifetimes, which would smooth peaks and dips, are left out.", "A reflectance is a flat surface's at normal incidence, and the colour is that of its mirror reflection in daylight. They and ε are means over polarisations. The film is free-standing and has that mean ε, and the sunlight is AM1.5G. The sphere is far smaller than the wavelength, and a value for a range is a mean over photon energy. The dip is the lowest clear local minimum from 390 to 750 nm, and its place is only rough.", "These are the figures of the magnetic order that is given, and can change much with that order. The plasma energy and colour can be far off if the moments are false.", "The lowest plasmon is taken as the first energy at which ε₁ rises through zero with an ε₂ under 2, or under 5 if that zero is sharp. The strongest peak of energy loss can lie far higher. Over 8 eV ε₁ often grazes zero, so the plasmon can be many eV wide, and another zero could have counted. Its energy hasn't been tested against measurement.", "The remaining notes are on the crystal's structure and ground state.", "r²SCAN puts the magnetic metals Cr, Fe and Co too low in energy beside many of their compounds, so one that has been made can seem unstable, most of all where that element is among its competing phases.", "r²SCAN can give a metal moments that are too large, or that the real one lacks, and can choose the wrong order."], "structure": {"cell": {"a": 3.804, "c": 6.445}, "sites": [["Ni", "4d", 0, 0.5, 0.25], ["Fe", "2a", 0, 0, 0], ["Ga", "2b", 0, 0, 0.5]], "relaxed_in": "r²SCAN", "starting_structure": "a calculated one from the Alexandria database"}, "values": {"unscreened_plasma_energy_of_free_electrons_eV": 6.55, "least_unscreened_plasma_energy_over_polarisations_eV": 6.44, "polarisation_of_plasmon_and_onset": "none, as they are those of the mean ε", "lowest_plasmon_eV": 16.51, "interband_onset_eV": null, "reflectance_percent": {"450 nm": 57, "550 nm": 57, "633 nm": 53, "650 nm": 51}, "permittivity_at_633_nm": {"ε1": 4.2, "ε2": 22}, "dip_in_reflectance": {"wavelength_nm": 720, "reflectance_percent": 44}, "interband_ε2": {"0.5 eV": 23, "0.75 eV": 17, "1 eV": 11, "1.25 eV": 9.9, "1.5 eV": 11, "2 eV": 22, "3 eV": 11, "5 eV": 6.4}, "colour_CIELAB": {"L*": 80, "a*": -2, "b*": -1, "C*": 3}, "sunlight_absorbed_by_an_opaque_piece_percent": 38, "daylight_through_a_10_nm_film_percent": 20, "width_of_hyperbolic_range_eV": 0.0, "absorption_of_a_small_sphere_in_water_um2_per_um3": {"400 to 700 nm": 15, "700 to 1350 nm": 8.0}, "mean_interband_ε2_from_800_to_2500_nm": 14}, "ground_state": {"method": "r²SCAN", "program": "dft", "energy_above_hull_meV_per_atom": 24, "magnetic_order": "ferromagnetic"}, "notes_on_the_results": {"notes": ["The free electrons' plasma energy is 6.55 eV (6.4 across c and 6.8 along c). The mean ε₁ first rises through zero at 1.60 eV, but with an ε₂ of 13 that is too damped to count as a plasmon. The lowest zero that is sharp, or has little loss, is the plasmon at 16.51 eV.", "Up to 8 eV, the mean ε₂ of the transitions between bands has local peaks of 23 at 2.2 eV and 7.6 at 6.2 eV. It is already over 1 at 0.3 eV, the lowest energy that is looked at, so no onset is given. A clear window, in which it stays under 1 just above the plasmon, is looked for only where the plasmon lies under 5 eV.", "At 633 nm, depending on the polarisation, it reflects 56% across c and 47% along c, a contrast of 9 points.", "Between 0.5 and 5 eV, a small sphere of it in water absorbs with its most prominent peak at 4.59 eV, where its cross-section for each volume is 69 μm² per μm³ and ε is −1.2 + 6.2i for the polarisation that absorbs most. The sphere's plasmon needs ε₁ near −3.5 and a small ε₂.", "From 5.90 eV to 6.28 eV, ε₁ is negative for one polarisation and positive for another, and that is the widest of several such stretches. But to count as hyperbolic it has to be larger in size than ε₂ in both, and no such range is 0.05 eV wide. Within that stretch it comes nearest at 6.08 eV, where ε is −0.35 + 6.8i across c and 1.6 + 7.7i along c."]}, "run_times": {"this_property": ["r²SCAN single point with independent-particle optics (4 atoms, 4,500 k-points, 2,250-point k-mesh for the optics, 67 bands, k·p interpolation between the k-points, spin-polarised): 1.9 min on 4 vCPUs (AMD EPYC)."]}}